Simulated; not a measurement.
{"formula": "NiAu3", "space_group": "I4/mmm", "property": "magnetic ground state among collinear orders", "method": {"name": "r²SCAN", "program": "dft", "known_error": "On metals of V to Ni other than oxides and halides in our tests, it told rightly whether a magnet has a net moment or is an antiferromagnet in 82 of 96, made strong magnets' net moments 14% too large on average, and gave moments to 13 of 22 that have no magnetic order. Its competing phases and elements may have used any of our builds. Put on one zero, their energies agreed within 0.13 meV per atom in nine of ten, but about one magnetic run in fifty ended in another state."}, "notes": ["The moments are spins alone, and a site's is that within a sphere whose radius is about 0.4 of its atom's shortest bond.", "The values with spin–orbit coupling rest on a further run, with no atom moved and the spins started along c. All the others leave it out.", "Plain r²SCAN's moments in the antiferromagnetic metals that we tested were about right where the measured ones are large, but 1 to 2 μB too high where those are about 2 μB or less. Plain r²SCAN also gives moments, small or large, to many metals that have no magnetic order."], "caution": "Some of these results are doubtful; see the notes after them.", "values": {"magnetic_order": "antiferromagnetic", "kind_of_order_is_decided_in_this_method": true, "net_moment_μB_per_formula_unit": 0.0, "site_moments_μB": {"Ni": [0.53, -0.53]}, "with_spin_orbit": {"sizes_of_spin_moments_μB": {"Ni": 0.42}}, "without_it_on_the_same_k_points": {"sizes_of_spin_moments_μB": {"Ni": 0.47}}, "list_of_orders": [{"order": "the ground state's order (spins opposed in all of the Ni–Ni pairs at 3.99 Å)", "energy_meV_per_magnetic_atom": -6.6}, {"order": "no moments", "energy_meV_per_magnetic_atom": 0}]}, "structure": {"cell": {"a": 4.009, "c": 7.885}, "sites": [["Ni", "2a", 0, 0, 0], ["Au", "2b", 0, 0, 0.5], ["Au", "4d", 0, 0.5, 0.25]], "relaxed_in": "r²SCAN", "starting_structure": "a calculated one from the Open Quantum Materials Database"}, "ground_state": {"method": "r²SCAN", "program": "dft", "energy_above_hull_meV_per_atom": 99}, "notes_on_the_results": {"notes": ["By their coarse meshes of k-points, the list's energies can be several meV off.", "Another structure of this formula, one from Alexandria in space group P4/mmm, lies 45 meV per atom below the crystal.", "Spins are opposed in all of the Ni–Ni pairs at 4.01 Å and in half at 4.86 Å. The spins form alternating (110) layers, 2.8 Å apart. Only some starts reach its moments, and DFT often gives such a metal moments that the real one lacks, so this one's may not be real.", "This is the lowest state found from seven collinear starts. The list's distances and energies, per Ni, are from rougher runs with fewer k-points, on the structure relaxed from parallel spins. With the two compared states relaxed and with the full k-points, this state lies 5.7 meV per Ni below the state without moments."]}}